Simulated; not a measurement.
{"formula": "LuAgO2", "space_group": "R-3m", "property": "Seebeck coefficient against doping and temperature", "of": {"carriers": "holes"}, "method": {"name": "Boltzmann equation at a constant relaxation time, on HSE06's bands with spin–orbit coupling, as our own script fitted them to its levels and r²SCAN's", "program": "The DFT code and BoltzTraP2 26.3.1", "known_error": "In our only tests with gaps over 1 eV in r²SCAN, on three oxides and TiCoSb, whose gaps reach 2.2 eV, it fell short of all 14 measured coefficients, typically by a third."}, "notes": ["BoltzTraP2 interpolated the bands from 505 k-points that symmetry leaves distinct, and misses further points near the edges by about 1 meV.", "Each mass is that of one parabolic band with as many holes and the same conductivity or Seebeck coefficient.", "The values without an axis are for grains of all orientations side by side.", "While one sign of carrier conducts, the coefficient depends on how the relaxation time changes with energy, and not on its length. The second set of values has scattering in proportion to the density of states, which in doped crystals missed measurements by more, nearly always falling short, and sometimes had the wrong sign.", "Doping only moves the Fermi level in the static crystal's bands, which is crude at 10²¹ per cm³. Phonon drag and polarons are left out, and whether the crystal can be so doped or so heated isn't calculated.", "The remaining notes are on the crystal's structure and ground state.", "r²SCAN puts Cu's and Ag's filled d levels too high, so such a compound's gap is typically 0.8 to 1.5 eV too narrow, and can close."], "caution": "Some of these results are doubtful; see the notes after them.", "values": {"net_doping_per_cm3": [1e+18, 1e+19, 1e+20, 1e+21], "seebeck_coefficient_microvolt_per_K": {"300 K": [695, 497, 302, 132], "600 K": [785, 586, 389, 198], "900 K": [825, 627, 429, 233]}, "seebeck_coefficient_with_scattering_by_density_of_states_microvolt_per_K": {"300 K": [628, 430, 235, 76], "600 K": [740, 542, 346, 169], "900 K": [811, 612, 415, 230]}, "seebeck_coefficient_by_axis_microvolt_per_K": {"a": {"300 K": [698, 500, 306, 137], "600 K": [791, 593, 395, 204], "900 K": [832, 633, 435, 239]}, "c": {"300 K": [684, 486, 290, 116], "600 K": [762, 564, 366, 173], "900 K": [798, 600, 402, 205]}}, "conductivity_over_relaxation_time_1e18_per_ohm_m_s": {"300 K": [0.026, 0.26, 2.6, 22], "600 K": [0.02, 0.2, 1.9, 18], "900 K": [0.017, 0.17, 1.7, 16]}, "conductivity_over_relaxation_time_by_axis_1e18_per_ohm_m_s": {"a": {"300 K": [0.03, 0.3, 2.9, 25], "600 K": [0.023, 0.23, 2.3, 21], "900 K": [0.02, 0.2, 2.0, 19]}, "c": {"300 K": [0.02, 0.2, 1.9, 15], "600 K": [0.013, 0.13, 1.2, 11], "900 K": [0.0096, 0.096, 0.95, 8.6]}}, "fermi_level_below_the_valence_band_top_eV": {"300 K": [-0.15, -0.09, -0.03, 0.05], "600 K": [-0.36, -0.24, -0.12, 0.02], "900 K": [-0.58, -0.4, -0.22, -0.03]}, "conductivity_mass_in_electron_masses": {"300 K": [1.1, 1.1, 1.1, 1.3], "600 K": [1.4, 1.4, 1.4, 1.6], "900 K": [1.7, 1.7, 1.7, 1.8]}, "seebeck_mass_in_electron_masses": {"300 K": [4.8, 4.8, 4.8, 5.1], "600 K": [4.8, 4.8, 4.8, 4.7], "900 K": [4.4, 4.4, 4.3, 4.2]}, "highest_power_factor_over_relaxation_time_1e10_W_per_m_K2_s": {"300 K": 38, "600 K": 70, "900 K": 86}, "doping_at_that_power_factor_per_cm3": {"300 K": 8e+20, "600 K": 1e+21, "900 K": 1e+21}, "seebeck_coefficient_at_that_power_factor_microvolt_per_K": {"300 K": 149, "600 K": 198, "900 K": 233}, "gap_of_these_bands_eV": 3.47}, "structure": {"cell": {"a": 3.4, "c": 18.7}, "sites": [["Ag", "3a", 0, 0, 0], ["Lu", "3b", 0, 0, 0.5], ["O", "6c", 0, 0, 0.1106]], "relaxed_in": "r²SCAN", "starting_structure": "a calculated one from the Materials Project"}, "ground_state": {"method": "r²SCAN", "program": "dft", "energy_above_hull_meV_per_atom": 0, "magnetic_order": "none"}, "notes_on_the_results": {"notes": ["The bands are r²SCAN's, corrected by a fit to HSE06's own levels at 62 k-points. Near the edges the fit misses a point that is left out of it by about 2 meV, on average.", "The bands have a gap of 3.47 eV, against a gap of 2.42 eV in r²SCAN with spin–orbit coupling.", "Within 0.3 eV of their top, the valence bands have maxima at the zone-boundary point k = (0.5, 0, 0.5) (3 valleys). Here k is in the reciprocal axes of the conventional cell. Valleys with a barrier of under 15 meV between them count as one.", "The highest power factor is sought among the dopings of 10¹⁷ to 10²¹ per cm³ that give the coefficient the carriers' own sign, and leave the Fermi level within 0.5 eV of the gap. At 600 and 900 K it is still rising at one of those limits."]}, "run_times": {"this_property": ["r²SCAN+SOC single point with band energies, 4 runs (4 atoms, 196 k-points): from 8 s (bands at 14 k-points) to 13 s (bands at 56 k-points) on 4 vCPUs (AMD EPYC), summing to 46 s.", "r²SCAN+SOC single point with band energies, 2 runs (4 atoms, 196 k-points): 10 s (bands at 178 k-points) and 11 s (bands at 169 k-points) on 16 vCPUs (AMD EPYC).", "Gaussian-process model of a hybrid's correction to the bands, 3 runs: 1 to 2 s each on 4 vCPUs (Intel Xeon), summing to 5 s.", "HSE06+SOC single point with band energies, 2 runs (4 atoms, 100 k-points, light settings): 38 s (bands at 28 k-points) and 43 s (bands at 20 k-points) on 16 vCPUs (AMD EPYC).", "BoltzTraP2, band interpolation and Boltzmann transport (4 atoms, 4 bands, 505 irreducible k-points): 9 s on 4 vCPUs (Intel Xeon).", "BoltzTraP2, band interpolation and search for valleys (4 atoms, 4 bands, 505 irreducible k-points): 7 s on 4 vCPUs (AMD EPYC).", "Together these used 32 vCPU-minutes."]}}